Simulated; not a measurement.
{"formula": "Hg3AsS4Cl", "space_group": "P6_3mc", "property": "piezoelectric response", "method": {"name": "r²SCAN, from the Berry phases and stresses of strained cells, the Born charges and the vibrations at Γ, at 0 K", "program": "dft", "known_error": "In our tests of r²SCAN on three crystals like wurtzite, d₃₃ was 2 to 20% from the measured one, and a soft crystal's coefficients, or those whose electrons' and atoms' parts largely cancel, can be much further off."}, "notes": ["The coefficients are the independent ones of one domain, in Voigt's notation, with x along a and y in the plane of a and b. e is for a held strain, and d for a free crystal. Both change sign in the inverted crystal.", "The values leave out spin–orbit coupling.", "The remaining notes are on the crystal's structure and ground state.", "The gap in r²SCAN is typically 20 to 30% too narrow, by our tests."], "caution": "Some of these results are doubtful; see the notes after them.", "structure": {"cell": {"a": 7.511, "c": 9.263}, "sites": [["Hg", "6c", 0.4967, 0.5033, 0], ["As", "2a", 0, 0, 0.0166], ["S", "2b", "1/3", "2/3", 0.1349], ["S", "6c", 0.1487, 0.8513, 0.3853], ["Cl", "2b", "1/3", "2/3", 0.7115]], "relaxed_in": "r²SCAN", "starting_structure": "a measured one from the Crystallography Open Database"}, "values": {"largest_longitudinal_e_C_per_m2": 0.26, "largest_longitudinal_d_pC_per_N": 12.7, "largest_shear_d_pC_per_N": 9.6, "size_of_hydrostatic_d_pC_per_N": 11.1, "largest_longitudinal_g_mV_m_per_N": 153, "largest_thickness_coupling_k2_percent": 3.7, "largest_shear_thickness_coupling_k2_percent": 1.3, "largest_clamped_film_e31f_C_per_m2": 0.07, "largest_harvesting_figure_GPa": 0.06, "e_C_per_m2": {"e15": 0.05, "e31": 0.12, "e33": 0.26}, "d_pC_per_N": {"d15": 5.2, "d31": -0.8, "d33": 12.7}, "elastic_constants_GPa": {"C11": 75.8, "C12": 32.1, "C13": 16.6, "C33": 22.9, "C44": 10.2}}, "ground_state": {"method": "r²SCAN", "program": "dft", "energy_above_hull_meV_per_atom": 11, "magnetic_order": "none"}, "notes_on_the_results": {"notes": ["The longitudinal e is largest in size along c, at +0.26 C/m². Of that, −0.05 comes from the electrons with the atoms held, and +0.31 from the atoms' shifts, to which the vibration at 69 cm⁻¹ (56% Hg, 23% As and 16% S, by kinetic energy) gives +0.18.", "A plate's most nearly longitudinal thickness vibration has a coupling k² of up to 3.7%, with the plate's normal along c. Along it, the static permittivity with the cell held is 9.0, and the stiffness against stretching is 23 GPa. A shear thickness vibration's k² is up to 1.3%, with the normal along any direction 28° from c. Its motion is along (x, y, z) = (−0.63, 0.00, 0.77) if the normal lies between x and z, with an e of 0.12 C/m² in size and a stiffness at zero field of 11.1 GPa. The static permittivity along that normal is 11.6.", "In a film that its substrate holds in the plane, the transverse coefficient e₃₁,f, which is the charge on its faces for a stretch in the plane, is up to 0.07 C/m² in size, with the film's normal along c. With that normal, e₃₁,f is −0.07 C/m² for any stretch in the plane. Of the −0.07, +0.11 comes from the electrons with the atoms held, and −0.18 from the atoms' shifts, to which the vibration at 69 cm⁻¹ (56% Hg, 23% As and 16% S, by kinetic energy) gives −0.20. The harvesting figure e₃₁,f²/ε is up to 0.06 GPa, with the normal along c, where the film's relative permittivity is 9.4.", "In size, the largest longitudinal d is 12.7 pC/N, along c. The largest voltage coefficient g of a plate with electrodes on its faces, which is d over the free crystal's permittivity, both along its normal, is 153 mV m/N, along c. The largest shear coefficient of any cut is 9.6 pC/N in size, with the field along any direction 41° from c, and the shear in a plane that contains the field. The hydrostatic coefficient, which is the polarisation that an equal pressure on all sides gives, is 11.1 pC/N in size. For a field along the polar axis, in whichever sense gives the larger result, the least of the three principal strain coefficients is −0.8 pC/N. That is no further from zero than its error of 0.8 pC/N, so its sign isn't settled.", "The lowest vibration at Γ, at 17 cm⁻¹, is too near zero to tell whether the crystal would distort.", "The remaining notes are on the crystal's structure and ground state.", "Its volume ends 5% larger than in the measured structure from which it began, which is beyond the usual error."]}, "run_times": {"this_property": ["r²SCAN DFPT Γ-point phonons, permittivity and Born charges with their ground state (18 atoms, 48 k-points, further k-points of its own for the field's response): 2.6 min on 16 vCPUs (Intel Xeon).", "r²SCAN DFPT Γ-point phonons with their ground state (18 atoms, 180 k-points): 5.5 min on 16 vCPUs (Intel Xeon).", "r²SCAN single point with Berry-phase polarisation, 5 runs (18 atoms, 48 k-points): 21 to 72 s each on 4 vCPUs (Intel Xeon), summing to 3.2 min.", "Together these used 2.4 vCPU-hours."]}}